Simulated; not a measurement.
{"formula": "Ge3SiO8", "space_group": "P3_221", "property": "electric field gradients and quadrupole couplings", "method": {"name": "r²SCAN", "program": "dft", "known_error": "In our tests on 74 crystals, 83 quadrupole couplings of various elements lay typically 10% from the measured ones, and within 25% four times in five, though small ones can be far off."}, "notes": ["The gradients are for atoms at rest. Vzz is the tensor's principal value of largest size. A coupling is the size of eQVzz/h, for the isotope's tabulated quadrupole moment Q (Stone, IAEA, INDC(NDS)-0833, 2021). A site's number counts its element's sites in the structure's order.", "The remaining notes are on the crystal's structure and ground state.", "The gap in r²SCAN is typically 20 to 30% too narrow, by our tests."], "caution": "Some of these results are doubtful; see the notes after them.", "values": {"sites": {"Ge1": {"Vzz_1e21_V_per_m2": -1.15, "asymmetry": 0.72, "isotope": "73Ge", "quadrupole_coupling_size_MHz": 5.45, "highest_NQR_line_MHz": 0.869}, "Ge2": {"Vzz_1e21_V_per_m2": 1.6, "asymmetry": 0.91, "isotope": "73Ge", "quadrupole_coupling_size_MHz": 7.6, "highest_NQR_line_MHz": 1.18}, "Si": {"Vzz_1e21_V_per_m2": -0.74, "asymmetry": 0.97}, "O1": {"Vzz_1e21_V_per_m2": 11.0, "asymmetry": 0.37, "Vzz_axis": "at 31° to its shortest bond (to Si)", "isotope": "17O", "quadrupole_coupling_size_MHz": 6.79, "highest_NQR_line_MHz": 1.99}, "O2": {"Vzz_1e21_V_per_m2": 11.2, "asymmetry": 0.34, "Vzz_axis": "at 31° to its shortest bond (to Si)", "isotope": "17O", "quadrupole_coupling_size_MHz": 6.93, "highest_NQR_line_MHz": 2.03}, "O3": {"Vzz_1e21_V_per_m2": 12.5, "asymmetry": 0.56, "Vzz_axis": "at 24° to its shortest bond (to Ge)", "isotope": "17O", "quadrupole_coupling_size_MHz": 7.73, "highest_NQR_line_MHz": 2.2}, "O4": {"Vzz_1e21_V_per_m2": 12.4, "asymmetry": 0.58, "Vzz_axis": "at 25° to its shortest bond (to Ge)", "isotope": "17O", "quadrupole_coupling_size_MHz": 7.68, "highest_NQR_line_MHz": 2.18}}}, "structure": {"cell": {"a": 9.944, "c": 5.6}, "sites": [["Ge", "3a", 0.2703, 0, "2/3"], ["Ge", "6c", 0.2274, 0.73, 0.0142], ["Si", "3a", 0.7774, 0, "2/3"], ["O", "6c", 0.0523, 0.7101, 0.109], ["O", "6c", 0.0579, 0.1987, 0.0944], ["O", "6c", 0.1476, 0.4494, 0.4339], ["O", "6c", 0.1943, 0.5485, 0.9233]], "relaxed_in": "r²SCAN", "starting_structure": "an ordered model of a disordered alloy, made by putting other elements into a structure from the Materials Project or the Crystallography Open Database and relaxing it with the learned potential PET-OMat"}, "ground_state": {"method": "r²SCAN", "program": "dft", "energy_above_hull_meV_per_atom": 51, "magnetic_order": "none"}, "notes_on_the_results": {"notes": ["By Löwdin's projections, O2's p orbital along the axis of Vzz holds 1.53 electrons, and the two across it 1.81 each on average; O3's p orbital along the axis of Vzz holds 1.49 electrons, and the two across it 1.80 each on average; O4's p orbital along the axis of Vzz holds 1.49 electrons, and the two across it 1.79 each on average. These counts move charge from anions to cations, so they compare only between sites with like neighbours, and to about 0.03 electron. In our tests such counts followed large changes of a gradient, but not always those of about 10%.", "Where the asymmetry is near 1, Vzz's sign and axis say little."]}, "run_times": {"this_property": ["r²SCAN single point with electric field gradients (36 atoms, 112 k-points): 13 s on 16 vCPUs (AMD EPYC).", "r²SCAN single point (36 atoms, 112 k-points): 23 s on 16 vCPUs (AMD EPYC).", "Together these used 9.6 vCPU-minutes."]}}